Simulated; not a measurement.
{"formula": "Rb2UCl5", "space_group": "Pnma", "property": "a calculation that gave no result", "of": {"calculation": "the dielectric response"}, "method": {"name": "the dielectric response, for the crystal as relaxed in r²SCAN+U (U = 1 eV on uranium)", "program": "dft"}, "notes": ["Perturbation theory here doesn't take r²SCAN+U with spin. So this calculation moves atoms for the vibrations and the Born charges, and takes the electronic permittivity from HSE06, or failing that from PBEsol. It also repeats the whole in PBEsol, for comparison.", "The remaining notes are on the crystal's structure and ground state.", "The ground state's moments on uranium are the spins alone, without the orbital moments that spin–orbit coupling brings. The real moments on uranium, and their order, may be quite different, or they may vanish.", "In our tests on UO₂, CeO₂ and CeF₃, the gap in r²SCAN+U was about 1 to 3 eV too narrow (against the measured gaps in Chen and Kaltsoyannis, J. Phys. Chem. C 126, 11426, 2022; Lukens et al., Chemical Science, 2023; and Itoh et al., Journal of Luminescence, 2009).", "With spin–orbit coupling a gap in r²SCAN+U is usually too narrow, so it needn't be nearer the real one than the gap without.", "r²SCAN+U can choose the wrong magnetic order, or give one to a crystal that really has none."], "caution": "The crystal's structure or ground state is in some doubt; see the notes after the results.", "structure": {"cell": {"a": 13.232, "b": 9.002, "c": 8.231}, "sites": [["Rb", "8d", 0.1711, 0.0058, 0.0532], ["U", "4c", 0.0039, 0.25, 0.5714], ["Cl", "4c", 0.0089, 0.25, 0.9142], ["Cl", "4c", 0.1781, 0.25, 0.3779], ["Cl", "4c", 0.2991, 0.25, 0.8399], ["Cl", "8d", 0.0763, 0.5419, 0.6614]], "relaxed_in": "r²SCAN+U (U = 1 eV on uranium)", "starting_structure": "a calculated one from the Materials Project"}, "ground_state": {"method": "r²SCAN+U", "program": "dft", "energy_above_hull_meV_per_atom": 0, "magnetic_order": "ferromagnetic", "kind_of_order_is_decided_in_this_method": false}, "notes_on_the_results": {"notes": ["The electrons, or their response, did not reach self-consistency.", "The remaining notes are on the crystal's structure and ground state.", "The magnetic order is undecided, since the lowest states are too close to rank with confidence.", "The ground state's band edges weren't searched for again with spin–orbit coupling, so its gap with that may be too wide."]}, "run_times": {"this_calculation": ["r²SCAN+U finite-difference Γ-point phonons with their ground state, with its SCF unconverged, 2 runs (32 atoms, 18 k-points, spin-polarised): 22 to 31 min each on 16 vCPUs."]}}